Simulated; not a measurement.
{"formula": "ScVRu", "space_group": "Cmcm", "property": "Mössbauer parameters", "of": {"nucleus": "99Ru"}, "method": {"name": "r²SCAN", "program": "dft", "known_error": "In our tests its isomer shifts missed 11 measured ones by 0.06 mm/s on average, of a range of 1.9."}, "notes": ["The parameters are for atoms at rest. Velocities are for the γ ray of 89.4 keV. The coupling is eQVzz, for the excited level's tabulated quadrupole moment Q of +231 mb (Stone, IAEA, INDC(NDS)-0833, 2021).", "The hyperfine field rests on the calculated magnetic order, leaves out its orbital and dipolar parts, which can be as large, and isn't given as a value. In our tests on two oxides, with parallel spins, it was 0.9 and 2.9 times the measured one.", "The isomer shift is against Ru metal, from the density at the nucleus by a straight line that is fitted to the measured shifts of 11 sites. Four of those are complex ions, which we calculated in salts of our own choice. We haven't compared this nucleus's calculated couplings with measured ones.", "The gradients are those of the magnetic state, whose order, uneven filling of the orbitals or slight distortion can give a site a gradient or an asymmetry that the structure's symmetry forbids.", "The remaining notes are on the crystal's structure and ground state.", "r²SCAN can give a metal moments that are too large, or that the real one lacks, and can choose the wrong order."], "caution": "The crystal's structure or ground state is in some doubt; see the notes after the results.", "values": {"sites": {"Ru": {"isomer_shift_mm_per_s": 0.04, "quadrupole_coupling_mm_per_s": -0.19, "Vzz_1e21_V_per_m2": -2.46, "asymmetry": 0.32, "Vzz_axis": "towards a neighbouring V", "contact_hyperfine_field_T": null}}}, "structure": {"cell": {"a": 3.133, "b": 13.71, "c": 4.417}, "sites": [["Sc", "4c", 0, 0.0812, 0.25], ["V", "4c", 0, 0.7628, 0.25], ["Ru", "4c", 0, 0.4056, 0.25]], "relaxed_in": "r²SCAN", "starting_structure": "a calculated one from the Alexandria database"}, "ground_state": {"method": "r²SCAN", "program": "dft", "energy_above_hull_meV_per_atom": 89, "magnetic_order": "antiferromagnetic"}, "notes_on_the_results": {"notes": ["At Ru the calculation gives a contact hyperfine field of size 9.1 T.", "By Löwdin's projections, Ru's d orbitals hold 7.53 electrons, and dxy + dx²−y² − (dxz + dyz)/2 − dz² is +0.03, with z along the axis of Vzz. These counts move charge from anions to cations, so they compare only between sites with like neighbours, and to about 0.03 electron. A positive imbalance makes Vzz more positive, but uneven p orbitals, which aren't counted, often outweigh it.", "The remaining notes are on the crystal's structure and ground state.", "In its magnetic order, a distortion strains the crystal by up to 0.6% and shifts atoms by up to 0.02 Å, which is averaged out in the structure that is given."]}, "run_times": {"this_property": ["r²SCAN single point with electric field gradients, 2 runs (12 atoms, spin-polarised): 65 s (448 k-points) and 86 s (1,008 k-points) on 16 vCPUs (Intel Xeon).", "r²SCAN single point (12 atoms, 480 k-points, spin-polarised): 65 s on 16 vCPUs (Intel Xeon).", "Together these used 58 vCPU-minutes."]}}